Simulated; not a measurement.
{"formula": "Sr6MgAl2", "space_group": "Immm", "property": "electric field gradients and quadrupole couplings", "method": {"name": "r²SCAN", "program": "dft", "known_error": "These runs use the DFT code's usual PAW data, as the ground state did."}, "notes": ["The gradients are for atoms at rest. Vzz is the tensor's principal value of largest size. A coupling is the size of eQVzz/h, for the isotope's tabulated quadrupole moment Q (Stone, IAEA, INDC(NDS)-0833, 2021). A site's number counts its element's sites in the structure's order.", "The gradients are those of the magnetic state, whose order, uneven filling of the orbitals or slight distortion can give a site a gradient or an asymmetry that the structure's symmetry forbids. Where it makes a site's atoms differ, the largest is given. An NQR line leaves out the hyperfine field of that order, which would split it."], "caution": "The crystal's structure or ground state is in some doubt; see the notes after the results.", "structure": {"cell": {"a": 10.879, "b": 11.141, "c": 12.302}, "sites": [["Sr", "8l", 0, 0.306, 0.3212], ["Sr", "8m", 0.2029, 0, 0.2401], ["Sr", "8n", 0.1874, 0.2802, 0], ["Mg", "2a", 0, 0, 0], ["Mg", "2c", 0.5, 0.5, 0], ["Al", "4e", 0.3693, 0, 0], ["Al", "4j", 0.5, 0, 0.3934]], "relaxed_in": "r²SCAN", "starting_structure": "a calculated one from the Alexandria database"}, "values": {"sites": {"Sr1": {"Vzz_1e21_V_per_m2": 3.71, "asymmetry": 0.63, "isotope": "87Sr", "quadrupole_coupling_size_MHz": 27.4, "highest_NQR_line_MHz": 4.41}, "Sr2": {"Vzz_1e21_V_per_m2": 3.78, "asymmetry": 0.42, "isotope": "87Sr", "quadrupole_coupling_size_MHz": 27.9, "highest_NQR_line_MHz": 4.58}, "Sr3": {"Vzz_1e21_V_per_m2": -6.29, "asymmetry": 0.12, "isotope": "87Sr", "quadrupole_coupling_size_MHz": 46.4, "highest_NQR_line_MHz": 7.73}, "Mg1": {"Vzz_1e21_V_per_m2": 1.19, "asymmetry": 0.09, "isotope": "25Mg", "quadrupole_coupling_size_MHz": 5.74, "highest_NQR_line_MHz": 1.72}, "Mg2": {"Vzz_1e21_V_per_m2": 0.41, "asymmetry": 0.65, "isotope": "25Mg", "quadrupole_coupling_size_MHz": 1.97, "highest_NQR_line_MHz": 0.551}, "Al1": {"Vzz_1e21_V_per_m2": 0.95, "asymmetry": 0.58, "Vzz_axis": "along a (towards a neighbouring Al)", "isotope": "27Al", "quadrupole_coupling_size_MHz": 3.38, "highest_NQR_line_MHz": 0.96}, "Al2": {"Vzz_1e21_V_per_m2": -2.46, "asymmetry": 0.02, "Vzz_axis": "along c (towards a neighbouring Al)", "isotope": "27Al", "quadrupole_coupling_size_MHz": 8.71, "highest_NQR_line_MHz": 2.61}}}, "ground_state": {"method": "r²SCAN", "program": "dft", "energy_above_hull_meV_per_atom": null, "magnetic_order": "ferromagnetic"}, "notes_on_the_results": {"notes": ["At Sr1, Sr2, Sr3, Mg1 and Mg2, a coarser mesh of k-points may change the gradient by up to a quarter, or by 0.04 × 10²¹ V/m² where it is small.", "The remaining notes are on the crystal's structure and ground state.", "DFT often gives a metal weak moments that the real one lacks, so this one's may not be real.", "We don't give the energy above the hull, which is in doubt."]}, "run_times": {"this_property": ["r²SCAN single point with electric field gradients (18 atoms, 256 k-points, spin-polarised): 3.5 min on 16 vCPUs (Intel Xeon).", "r²SCAN single point with electric field gradients on a coarser k-mesh as a check (18 atoms, 5×5×5 k-mesh, spin-polarised): 2.7 min on 4 vCPUs (Intel Xeon).", "Together these used 67 vCPU-minutes."]}}